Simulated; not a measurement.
{"formula": "CrSnVO6", "space_group": "P4_2nm", "property": "magnetocrystalline anisotropy and orbital moments", "method": {"name": "r²SCAN with spin–orbit coupling, in the projected form, by second variation, without the spins' canting", "program": "dft", "known_error": "On insulators with first-row d³ or high-spin d⁵ ions in our tests, it missed the measured anisotropy by up to 0.35 meV per magnetic atom. On eight of those in the DFT code, second variation missed by up to 0.13 meV, which was half of that crystal's measured value, and gave the wrong sign for one with a tiny anisotropy. r²SCAN has no unique form for spins that can tilt. On 60 random magnets with small cells, in the DFT code but with older PAW data and coarser k-meshes, the spin–orbit part in its multicollinear form, which we trust less, differed from the projected form's by a median of 21%, and had the other sign for 6."}, "notes": ["The anisotropy is for 0 K, and includes the dipolar energy. We haven't tested the orbital moments against measurements.", "The remaining notes are on the crystal's structure and ground state.", "In our tests on oxides, the gap in r²SCAN with a U missed measured ones by 0.5 eV on average, and was about as often too wide as too narrow.", "r²SCAN+U can choose the wrong magnetic order, or give one to a crystal that really has none."], "caution": "Some of these results are doubtful; see the notes after them.", "structure": {"cell": {"a": 4.593, "c": 8.989}, "sites": [["Cr", "2a", 0, 0, 0], ["Sn", "2a", 0, 0, 0.3316], ["V", "2a", 0, 0, 0.6664], ["O", "4c", 0.1848, 0.1848, 0.8247], ["O", "4c", 0.1958, 0.1958, 0.512], ["O", "4c", 0.2062, 0.2062, 0.1607]], "relaxed_in": "r²SCAN+U (U = 1 eV on Cr and 1 eV on V)", "starting_structure": "a calculated one from the Alexandria database"}, "values": {"anisotropy_constant_MJ_per_m3": -0.02, "anisotropy_energy_meV_per_magnetic_atom": -0.012, "easy_plane_at_right_angles_to": "c", "direction_is_clear_of_the_known_error": false, "orbital_moments_μB": {"spins along c": {"Cr": -0.025, "V": 0.002}, "spins along a": {"Cr": -0.025, "V": -0.002}}}, "ground_state": {"method": "r²SCAN+U", "program": "dft", "energy_above_hull_meV_per_atom": 92, "magnetic_order": "antiferromagnetic"}, "notes_on_the_results": {"notes": ["In the calculated order, spins are opposed in all of the Cr–Cr pairs at 4.59 Å and in half at 5.55 Å. The real crystal's pattern can be another.", "Spin–orbit coupling is added to the collinear state by second variation. In r²SCAN the spin moments within atomic spheres are Cr ±2.31, V ±0.06 μB. This calculation leaves out the U, so its moments and gap differ from the ground state's. Without spin–orbit coupling, and on a rough k-mesh, the gap is about 0.5 eV.", "The spins come out lying in the plane at right angles to c. Along c they cost 0.0118 meV per magnetic atom more, so K = −0.0200 MJ/m³, to within about 0.0001 from the k-points and their smearing. K is less than semilocal functionals usually miss by in an insulator, so which direction is easier isn't settled.", "In meV per magnetic atom, the energy along a less that along c is made of −0.0224 from spin–orbit coupling in second variation and +0.0106 from the dipolar fields between the atoms (without a sample's shape). Half the change in each element's spin–orbit energy is Cr −0.0142, Sn +0.0035, V −0.0089, O −0.0027. That splits what two elements cause together equally between them, and would add up to the first part if second order were exact.", "Orbital moments are means over a site's atoms, projected on orthogonalised (Löwdin) atomic orbitals, in second variation, and positive where parallel to the atom's spin.", "The dipolar part is summed over the spin density of the run without spin–orbit coupling. It leaves out each atom's field on itself, taking an atom to be all the points that lie nearest to it. With touching spheres as the atoms, it would be +0.0064 meV per magnetic atom, in place of +0.0106.", "In its projected form, r²SCAN sees the spin density only along the direction that is being tested, so a tilt of the spins away from that direction has no exchange field. Symmetry lets the spins cant when they lie along some of these directions. The projected form leaves out the energy of that canting, which can exceed the whole anisotropy, and reverse its sign. Second variation in the multicollinear form, which includes canting but can also give an ion a false anisotropy, above all one of spin ½, would make the whole energy along a less that along c −0.0143 meV per magnetic atom, in place of −0.0118.", "The finest k-mesh has 600 points, with a smearing of 0.05 eV. The directions are compared by their free energies at that smearing. The PAW data and the cutoff, of 594 eV, are the defaults of the DFT code."]}, "run_times": {"this_property": ["r²SCAN single point (36 atoms, 75 k-points, spin-polarised): 45 s on 8 vCPUs (Intel Xeon).", "NumPy and SciPy, dipolar sum over the spin density: 23 s on 8 vCPUs (Intel Xeon).", "r²SCAN single point with force-theorem magnetic anisotropy, continued from the converged state, 2 runs (36 atoms, 75 k-points, 600-point k-mesh for the non-self-consistent bands, spin-polarised): 10 to 12 min each on 8 vCPUs (Intel Xeon).", "Together these used 3.1 vCPU-hours."]}}